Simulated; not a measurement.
{"series": "decomposition of an adsorbed fragment, as the reaction changes (crystal: Si; face: (001)-2×1; cover of the other sites: none; other atom's group: Cl; at the two atoms of one dimer (Ge–SiH₂Cl and Ge–Cl))", "what_changes": "the reaction", "about": "These values are gathered from the members' own records, and the series may have further members that aren't given here. A pair of members is compared in the methods that have both. The methods disagree on it if two put it in opposite orders, each by more than any stated margin, and it's otherwise too close to tell if one is within that margin. Signs are counted likewise. A percentage is null where the mean size is within the margin. Agreement between methods doesn't show that they're right.", "quantities": [{"quantity": "the reaction energy, in eV", "methods_and_checks": ["Plane-wave PAW DFT on slabs in the DFT code, with no zero-point terms. A learned potential proposed the structures, r²SCAN+rVV10 converged them, and any other method is a single point on those. This sort of step missed our check against measurements. Against a barrier that we estimated from the measured lifetime of SiH₃ on Si(001) and an assumed prefactor, with zero-point terms added and the lowest of our mechanisms, r²SCAN+rVV10 was 0.34 eV too low (36% of its size). On the same structures the error was 0.34 eV (37%) in HSE06-D3(BJ), 0.53 eV (56%) in rev-vdW-DF2, 0.40 eV (43%) in RPBE. RPBE has no dispersion term, so can put a state that dispersion binds, as it does a large adsorbed molecule, far too high. The methods' agreement is therefore also counted without it."], "members": [{"member": "SiH₂Cl* → SiHCl* + H*", "note": "Its own record lists a doubt.", "r²SCAN+rVV10": -0.92, "HSE06-D3(BJ)": -0.85, "rev-vdW-DF2": -0.8, "RPBE": -0.82}, {"member": "SiH₂Cl* → SiH₂* + Cl*", "note": "Its own record lists a doubt.", "r²SCAN+rVV10": -0.82, "HSE06-D3(BJ)": -0.78, "rev-vdW-DF2": -0.72, "RPBE": -0.67}], "agreement": {"margin": 0.03, "all methods but RPBE": {"on_each_member's_sign": {"agree": 2, "disagree": 0}, "on_each_pair's_order": {"agree": 1, "disagree": 0}}, "all methods": {"on_each_member's_sign": {"agree": 2, "disagree": 0}, "on_each_pair's_order": {"agree": 1, "disagree": 0}}, "HSE06-D3(BJ) against r²SCAN+rVV10": {"on_each_member's_sign": {"agree": 2, "disagree": 0}, "on_each_pair's_order": {"agree": 1, "disagree": 0}, "mean_difference": 0.055, "mean_absolute_difference_as_percent_of_the_mean_size": 6.3, "mean_absolute_difference_in_changes_between_members_as_percent_of_their_mean_size": 30.0}, "rev-vdW-DF2 against r²SCAN+rVV10": {"on_each_member's_sign": {"agree": 2, "disagree": 0}, "on_each_pair's_order": {"agree": 1, "disagree": 0}, "mean_difference": 0.11, "mean_absolute_difference_as_percent_of_the_mean_size": 12.6, "mean_absolute_difference_in_changes_between_members_as_percent_of_their_mean_size": 20.0}, "RPBE against r²SCAN+rVV10": {"on_each_member's_sign": {"agree": 2, "disagree": 0}, "on_each_pair's_order": {"agree": 1, "disagree": 0}, "mean_difference": 0.125, "mean_absolute_difference_as_percent_of_the_mean_size": 14.4, "mean_absolute_difference_in_changes_between_members_as_percent_of_their_mean_size": 50.0}}}]}